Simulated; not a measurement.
{"formula": "MnSiO3", "space_group": "P2_1/c", "property": "the elastic constants, and the bulk, shear and Young's moduli", "method": {"name": "small strains, starting from the crystal as relaxed in r²SCAN+D4", "program": "our DFT code", "run_in": "r²SCAN+D4", "as_run": ["Our DFT code strained the relaxed crystal, in r²SCAN+D4."], "by_quantity": ["bulk modulus: r²SCAN+D4, Hill's mean"], "in_general": "The cell is strained slightly along each independent direction, its atoms are relaxed, and the elastic constants are read from the stresses, in the ground state's own method and magnetic order. The moduli are Hill's means for a dense polycrystal at 0 K. They say how a perfect crystal gives at first, and nothing of when it yields or breaks. Our DFT code, VASP or ABINIT gives the forces and stresses, and our own scripts fit the constants to them. Outside our DFT code they also relax the atoms, and they correct VASP's stress for its cutoff."}, "notes": ["Our DFT code strained the relaxed crystal, in r²SCAN+D4."], "caution": "Some of these results are doubtful; see the notes after them.", "values": {"bulk_modulus_in_GPa": 81, "shear_modulus_in_GPa": 48, "Young's_modulus_in_GPa": 120}, "structure": {"cell": {"a": 9.564, "b": 9.196, "c": 5.292, "beta": 102.96}, "sites": [["Mn", "4e", 0.2476, 0.0094, 0.4781], ["Mn", "4e", 0.2493, 0.6479, 0.4837], ["Si", "4e", 0.0522, 0.1656, 0.8036], ["Si", "4e", 0.4547, 0.1628, 0.2401], ["O", "4e", 0.1031, 0.2101, 0.1141], ["O", "4e", 0.1217, 0.6602, 0.7678], ["O", "4e", 0.1308, 0.0182, 0.7532], ["O", "4e", 0.3718, 0.6626, 0.1949], ["O", "4e", 0.3809, 0.0055, 0.2216], ["O", "4e", 0.3953, 0.2434, 0.4742]], "relaxed_in": "r²SCAN+D4", "starting_structure": "a measured one from the Crystallography Open Database"}, "notes_on_the_results": {"notes": ["Elastic constants in GPa (atoms relaxed under strains of about 1%, x along a and y in the plane of a and b): C₁₁ = 201, C₁₂ = 88.5, C₁₃ = 74.2, C₂₂ = 122, C₂₃ = 36.5, C₃₃ = 119, C₄₄ = 55.5, C₅₅ = 65.6, C₆₆ = 54.4, C₁₅ = −21.3, C₂₅ = −12.5, C₃₅ = −36.2, C₄₆ = −5.3.", "A polycrystal, by Hill's mean: bulk modulus 81.0 GPa, shear modulus 47.9 GPa, Young's modulus 120 GPa, Poisson's ratio 0.25. The crystal is so anisotropic that the mean is only a rough guide, since Reuss's and Voigt's bounds put the bulk modulus between 68.7 and 93.4 GPa.", "A scan of these strained cells with the program dftd4 found no sharp step in D4."]}, "run_times": {"this_calculation": ["Our DFT code, r²SCAN+D4 relaxation in a fixed cell for the elastic constants, 9 runs (40 atoms, 54 k-points, spin-polarised): from 47 s (2 steps) to 5.0 min (6 steps) on 16 vCPUs, summing to 23 min.", "dftd4, D4 dispersion coefficients under strain (40 atoms): 2 s on 4 vCPUs (AMD EPYC).", "Together these used 6.0 vCPU-hours."]}}